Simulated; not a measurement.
{"formula": "Nb6AuAl", "space_group": "Pm-3", "property": "magnetic moments under pressure", "method": {"name": "r²SCAN, from cells of slightly less and more volume with the shape and atoms relaxed, at 0 K", "program": "dft", "known_error": "In our tests of r²SCAN on three strongly magnetic metals, the net moment's fall with pressure was within 12% of the measured one in two of them, but three times too small in YFe₂, and in 29 crystals whose d ln m/d ln V was 1 or more, another meta-GGA found no magnetic order in half, and typically differed by a factor of two in the rest."}, "notes": ["The values leave out spin–orbit coupling."], "caution": "The crystal's structure or ground state is in some doubt; see the notes after the results.", "values": {"log_moment_slope_with_log_volume": 5.17, "hydrostatic_bulk_modulus_GPa": 179}, "structure": {"cell": {"a": 5.202}, "sites": [["Nb", "6f", 0.2512, 0, 0.5], ["Au", "1a", 0, 0, 0], ["Al", "1b", 0.5, 0.5, 0.5]], "relaxed_in": "r²SCAN", "starting_structure": "a guess, made by putting other elements into another crystal's structure, and relaxing or resizing it with learned potentials"}, "ground_state": {"method": "r²SCAN", "program": "dft", "energy_above_hull_meV_per_atom": 20, "magnetic_order": "ferromagnetic", "kind_of_order_is_decided_in_this_method": false}, "notes_on_the_results": {"notes": ["With 2% less and more volume (steps of 0.02 in ln V), and the shape and atoms relaxed, in the same magnetic order, the pressure changes by +3.72 and −3.44 GPa, which is a bulk modulus of 179 GPa.", "The integral of the spin density's size, which is 0.24 μB per atom, changes by −11.39% when squeezed and by +9.27% when stretched, so d ln m/d ln V is 5.17. The net moment changes by −0.216 and +0.176 μB per formula unit.", "The remaining notes are on the crystal's structure and ground state.", "The magnetic order is undecided, since the lowest states are too close to rank with confidence. DFT often gives a metal weak moments that the real one lacks, so this one's may not be real."]}, "run_times": {"this_property": ["r²SCAN relaxation in a fixed cell, 3 runs (8 atoms, 686 k-points, spin-polarised, 3 steps): 15 to 19 s each on 16 vCPUs (Intel Xeon), summing to 51 s."]}}